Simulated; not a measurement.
{"formula": "U3NiRu2Al3", "space_group": "P-62m", "property": "plasma frequency and Fermi velocity", "method": {"name": "r²SCAN", "program": "The DFT code and BoltzTraP2 26.3.1", "known_error": "In our tests on 28 metals, its plasma frequencies missed the measured ones by 13% in the median and were mostly too high, most of all in the magnets Fe and FeSn, at 1.7 and 2.6 times the measured."}, "notes": ["BoltzTraP2 interpolated the bands from 124 irreducible k-points. The sums over the Fermi surface are at 300 K, without spin–orbit coupling, averaged over magnetic domains. The plasma frequency is Drude's, unscreened. All electrons are taken to have one mean free path λ, which isn't calculated. Correlations that make electrons heavier are left out.", "In reality an actinide's 5f bands are much changed by spin–orbit coupling and by correlation, which are left out, so these figures are only a rough guide wherever those bands reach the Fermi level.", "These are the figures of the magnetic order that is given, and can change much with that order.", "The remaining notes are on the crystal's structure and ground state.", "A partly filled 5f shell has several states in r²SCAN, and a calculation can end in one that is up to 0.1 eV per atom above the lowest, with another gap and another ranking of the magnetic orders. In our tests, r²SCAN's volumes for metals with moments on uranium ran from 4% too small to 7% too large.", "DFT can miss strong correlation in the 5f bands of uranium, so the real states at the Fermi level may be quite different.", "r²SCAN can give a metal moments that are too large, or that the real one lacks, and can choose the wrong order."], "caution": "The crystal's structure or ground state is in some doubt; see the notes after the results.", "values": {"plasma_frequency_eV": 1.21, "rms_fermi_velocity_1e5_m_per_s": 1.67, "resistivity_times_mean_free_path_1e-16_ohm_m2": 60.9, "lowest_plasma_frequency_eV": 1.2, "highest_plasma_frequency_eV": 1.24, "resistivity_times_mean_free_path_along_best_axis_1e-16_ohm_m2": 59.0, "resistivity_times_mean_free_path_along_worst_axis_1e-16_ohm_m2": 65.2}, "structure": {"cell": {"a": 6.878, "c": 3.985}, "sites": [["U", "3f", 0.4237, 0, 0], ["Ni", "1a", 0, 0, 0], ["Ru", "2d", "1/3", "2/3", 0.5], ["Al", "3g", 0.7706, 0, 0.5]], "relaxed_in": "r²SCAN", "starting_structure": "a calculated one from the Materials Project"}, "ground_state": {"method": "r²SCAN", "program": "dft", "energy_above_hull_meV_per_atom": 47, "magnetic_order": "antiferromagnetic"}, "notes_on_the_results": {"notes": ["The plasma frequency is 1.20 eV in the ab plane and 1.24 along c, with a root mean square of 1.21. On their own k-mesh, these sums have 0.37 states per eV and atom at the Fermi level.", "The resistivity times λ is 59.0 × 10⁻¹⁶ Ω m² in the ab plane and 65.2 along c, with a harmonic mean of 60.9.", "The remaining notes are on the crystal's structure and ground state.", "The ground state's moments on uranium are the spins alone, without the orbital moments that spin–orbit coupling brings. The real moments on uranium, and their order, may be quite different, and in many such metals they vanish.", "In its magnetic order, a distortion strains the crystal by up to 0.7% and shifts atoms by up to 0.06 Å, which is averaged out in the structure that is given."]}, "run_times": {"this_property": ["r²SCAN single point with band energies, 3 runs (18 atoms, 300 k-points, spin-polarised): from 2.1 min (bands at 51 k-points) to 5.9 min (bands at 320 k-points) on 16 vCPUs (AMD EPYC), summing to 11 min.", "BoltzTraP2, band interpolation and Boltzmann transport, 2 runs (18 atoms, 26 bands): 5 s (124 irreducible k-points) and 8 s (51 irreducible k-points) on 4 vCPUs (Intel Xeon).", "Together these used 2.9 vCPU-hours."]}}